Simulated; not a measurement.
{"formula": "BaSrMgSbAs", "space_group": "Cmc2_1", "property": "electric field gradients and quadrupole couplings", "method": {"name": "r²SCAN+rVV10", "program": "dft", "known_error": "In our tests on 74 crystals, 83 quadrupole couplings of various elements lay typically 10% from the measured ones, and within 25% four times in five, though small ones can be far off."}, "notes": ["The gradients are for atoms at rest. Vzz is the tensor's principal value of largest size. A coupling is the size of eQVzz/h, for the isotope's tabulated quadrupole moment Q (Stone, IAEA, INDC(NDS)-0833, 2021).", "Spin–orbit coupling is left out, which can move the gradients at and beside Sb. In our tests it moved some heavy elements' by next to nothing, and Bi's in Bi₂Se₃ by over half.", "The remaining notes are on the crystal's structure and ground state.", "The gap in r²SCAN+rVV10 is typically 20 to 30% too narrow, by our tests.", "With spin–orbit coupling a gap in r²SCAN+rVV10 is usually too narrow, so it needn't be nearer the real one than the gap without."], "caution": "Some of these results are doubtful; see the notes after them.", "values": {"sites": {"Ba": {"Vzz_1e21_V_per_m2": 9.0, "asymmetry": 0.11, "isotope": "137Ba", "quadrupole_coupling_size_MHz": 51.3, "highest_NQR_line_MHz": 25.7}, "Sr": {"Vzz_1e21_V_per_m2": 5.28, "asymmetry": 0.24, "isotope": "87Sr", "quadrupole_coupling_size_MHz": 39.0, "highest_NQR_line_MHz": 6.46}, "Mg": {"Vzz_1e21_V_per_m2": 0.71, "asymmetry": 0.97, "isotope": "25Mg", "quadrupole_coupling_size_MHz": 3.41, "highest_NQR_line_MHz": 0.908}, "Sb": {"Vzz_1e21_V_per_m2": -8.24, "asymmetry": 0.06, "isotope": "121Sb", "quadrupole_coupling_size_MHz": 108, "highest_NQR_line_MHz": 32.5}, "As": {"Vzz_1e21_V_per_m2": 8.38, "asymmetry": 0.56, "Vzz_axis": "at 33° to its shortest bond (to Mg)", "isotope": "75As", "quadrupole_coupling_size_MHz": 63.0, "highest_NQR_line_MHz": 33.1}}}, "structure": {"cell": {"a": 4.671, "b": 17.313, "c": 8.211}, "sites": [["Ba", "4a", 0, 0.039, 0], ["Sr", "4a", 0, 0.196, 0.322], ["Mg", "4a", 0, 0.4071, 0.1365], ["Sb", "4a", 0, 0.1774, 0.7143], ["As", "4a", 0, 0.4429, 0.8014]], "relaxed_in": "r²SCAN+rVV10", "starting_structure": "a calculated one from the Open Quantum Materials Database"}, "ground_state": {"method": "r²SCAN+rVV10", "program": "dft", "energy_above_hull_meV_per_atom": 80, "magnetic_order": "none"}, "notes_on_the_results": {"notes": ["By Löwdin's projections, As's p orbital along the axis of Vzz holds 1.41 electrons, and the two across it 1.42 each on average. These counts move charge from anions to cations, so they compare only between sites with like neighbours, and to about 0.03 electron. In our tests an imbalance of under 0.2 electron followed the gradient poorly.", "Where the asymmetry is near 1, Vzz's sign and axis say little."]}, "run_times": {"this_property": ["r²SCAN+rVV10 single point with electric field gradients (10 atoms, 144 k-points): 69 s on 4 vCPUs (Intel Xeon).", "r²SCAN+rVV10 single point (10 atoms, 144 k-points): 83 s on 4 vCPUs (Intel Xeon).", "Together these used 10 vCPU-minutes."]}}